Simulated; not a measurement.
{"title": "Diffusion of Li through Ti₃SiC₂, by Si vacancies", "series": ["Guests in Ti₃SiC₂, on the Si site", "Li in conducting carbides, on a non-metal's site"], "method": "Plane-wave PAW DFT in our DFT code, in a neutral periodic cell of the ideal crystal, of fixed size, at 0 K, with no zero-point energy or spin–orbit coupling. The learned potential PET-OMat-S 1.0 proposed starting structures, and gives none of the values. r²SCAN relaxed them with quicker settings: a 2×2×2 k-mesh, a smearing of 0.2 eV, coarser grids, larger cores for a host's late metals, and plane waves that fade out around 390 eV. r²SCAN's energies are single points at those structures, on a 6×6×4 mesh (interpolated from a coarser one) with that cutoff at 390 eV and a search for lower electronic and magnetic states, and are extrapolated from a smearing of 0.1 eV to none. PBEsol, RPBE and optB86b-vdW gave single points on the coarse mesh, with spin only where r²SCAN has moments and with those structures stretched to each one's own lattice, and take r²SCAN's correction for the mesh.", "search": "The potential found 7 forms and tried 37 paths between them. r²SCAN then made 5 relaxations, screened the saddles that could matter by single points, and made 4 climbing-image elastic bands, from bent starts. No saddle's vibrations were calculated. The search allows one vacancy, within 6.1 Å of the guest, and at most one host atom on a wrong site, so it leaves out clusters of vacancies. This is diffusion through the perfect lattice, while in a real film grain boundaries are often much faster.", "definitions": "The migration barrier is the highest saddle of the lowest path found on which the guest can travel without end, over the defect's lowest form. The pair has to travel as a whole, so the vacancy must also get round the guest, or leave it and come back. A binding energy is positive where the two attract. The activation energies are the highest saddle over the lone guest on its site, with and without the cost of making the vacancy, and hold at low temperature while few guests are paired. But where a vacancy costs less than the binding energy, most guests on these sites are paired in equilibrium, so the one with equilibrium vacancies counts from the pair, and equals the migration barrier. Clusters aren't allowed for. A guest that prefers another sort of site has to pay that difference too. A removed host atom joins its own pure element (hexagonal close-packed Ti; diamond-cubic Si; diamond), so energies for different sites aren't for one equilibrium. A relaxation volume is by how much the defect would swell the crystal at a fixed shape (which the bulk modulus also assumes), and directions are on the conventional cell's three axes.", "known_errors": "Against measurements, the main method's activation energies with equilibrium vacancies, taken at a pure element's chemical potential or midway between the two and not at these records' narrower limits, were 51% off on average (2.25 eV, and at worst 101% too high, for Mo in MoSi₂) for 10 cases in TiC, ZrC, NbC, NiAl, MoSi₂, TiSi₂, CoSi₂ and TiN, and 9 were too high. That misses our mark for the values. The other functionals erred alike. The cell's size and the search's limits explain a part. The rest, which wasn't tested, is probably that real samples are off stoichiometry, and diffuse by clusters of defects or along boundaries. So diffusion in a real film may be many decades faster. The barrier wasn't checked apart from the other terms. In tests, a final mesh 1.6 times as dense moved 9 barriers by 0.01 eV on average (0.4% of their size, and 0.03 eV at most), and 21 vacancies' formation energies by 0.03 eV on average (1.4% of their size, and 0.13 eV at most). Cells of twice the size moved 14 barriers by 0.09 eV on average (3.0% of their size, and 0.39 eV at most), and 12 vacancies' formation energies by 0.07 eV on average (2.3% of their size, and 0.29 eV at most). VASP in our DFT code's place moved 7 barriers by 0.01 eV on average (0.3% of their size, and 0.02 eV at most), and 4 vacancies' formation energies by 0.01 eV on average (0.3% of their size, and 0.02 eV at most). The search can miss a lower path or form. Of 53 routes that a test searched again, twice as hard and with other potentials, 4 ended with a saddle or a resting form over 0.1 eV lower, and 2 with one that much higher, by up to 23% of the barrier. Binding energies are less sure in proportion. The denser mesh moved 7 of them by 0.03 eV on average (9% of their size, and 0.06 eV at most), and the larger cells moved 10 by 0.04 eV (10%, and 0.14 eV at most).", "host": {"name": "Ti₃SiC₂", "structure": "layered MAX phase", "space_group": "P6_3/mmc (194)", "r²SCAN lattice constants, Å": [3.067, 3.067, 17.681], "r²SCAN bulk modulus, GPa": 193, "supercell": "192 sites, at least 12.27 Å from their images", "formation energy, eV per atom": {"r²SCAN": -0.97, "PBEsol": -0.93, "RPBE": -0.86, "optB86b-vdW": -0.93}, "r²SCAN mean Bader charges, e": {"Ti": 1.62, "Si": -1.04, "C": -1.92}}, "values": {"migration barrier, eV": {"r²SCAN": 0.92, "PBEsol": 0.89, "RPBE": 0.84, "optB86b-vdW": 0.85}, "vacancy's formation energy, eV": {"against pure Si": {"r²SCAN": 2.04, "PBEsol": 2.48, "RPBE": 1.96, "optB86b-vdW": 2.3}}, "activation energy with equilibrium vacancies, eV": {"against pure Si": {"r²SCAN": 3.0, "PBEsol": 3.39, "RPBE": 2.82, "optB86b-vdW": 3.19}}, "binding energy of the lowest pair, eV": {"r²SCAN": -0.04, "PBEsol": -0.01, "RPBE": -0.02, "optB86b-vdW": -0.04}, "activation energy at a fixed concentration of vacancies, eV": {"r²SCAN": 0.96, "PBEsol": 0.91, "RPBE": 0.86, "optB86b-vdW": 0.9}, "r²SCAN binding energy of a pair 5.31 Å apart, eV": -0.04, "the path's highest hop that moves the guest": {"in which": "the guest moves 3.18 Å", "its top over the lowest pair, eV": {"r²SCAN": 0.92, "PBEsol": 0.82, "RPBE": 0.84, "optB86b-vdW": 0.82}}, "directions": "That barrier is for travel within the (0 0 1) plane or any equivalent. No way in all three dimensions was established. A vacancy that goes further than 6.1 Å from the guest wasn't tried, and might open more directions at that barrier.", "agreement": "r²SCAN, PBEsol, RPBE and optB86b-vdW put the migration barrier from 0.84 to 0.92 eV, a spread of 9% of r²SCAN's value."}, "rates": {"about": "Each is log₁₀ of a rate in s⁻¹, as ν exp(−E/kT) with that functional's energy. ν is 6.5 THz, the frequency in a sine-shaped well of the limiting hop's r²SCAN height, length and mass. That leaves out the entropy and the number of equivalent hops, which can add two or more decades, and an error of 0.1 eV is 0.75 decades at 400 °C.", "one pair's passages over the highest saddle": {"100 °C": {"r²SCAN": 0.4, "PBEsol": 0.7, "RPBE": 1.5, "optB86b-vdW": 1.3}, "400 °C": {"r²SCAN": 5.9, "PBEsol": 6.1, "RPBE": 6.5, "optB86b-vdW": 6.4}, "800 °C": {"r²SCAN": 8.5, "PBEsol": 8.6, "RPBE": 8.9, "optB86b-vdW": 8.8}}}, "the lowest form, in r²SCAN": {"form": "The guest is on a site of Si, 0.01 Å from its centre. Empty site: Si (5.3 Å from the guest).", "guest's nearest atoms' distances, Å": {"Ti": [2.76, 2.76, 2.77, 2.77, 2.77, 2.77], "Si": [2.84, 2.84, 2.89, 2.89, 2.9, 2.9]}, "guest's moment, μB": 0.0, "relaxation volume, Å³": 4.3, "atoms around the guest (x y z from it, Å)": "Ti 1.54 0.88 -2.11; Ti 1.54 0.88 2.11; Ti -1.54 0.88 2.12; Ti -1.54 0.88 -2.12; Ti 0.00 -1.79 2.12; Ti 0.00 -1.79 -2.12; Si -1.46 -2.44 0.00; Si -2.84 -0.05 0.00; Si -1.51 2.47 0.00; Si 1.39 -2.54 0.00; Si 1.47 2.50 0.00; Si 2.90 0.01 0.00"}, "the highest saddle, in r²SCAN": {"on a hop in which": "the guest moves 3.18 Å", "guest's nearest atoms' distances, Å": {"Si": [2.4, 2.84], "Ti": [2.52, 2.52, 2.91, 2.91, 2.92, 2.92]}, "guest's Bader charge, e": 0.81, "guest's Bader volume, Å³": 3.6, "guest's moment, μB": 0.0, "relaxation volume, Å³": 4.3, "atoms around the guest (x y z from it, Å)": "Si 2.08 1.19 0.00; Ti -1.16 -0.68 2.13; Ti -1.16 -0.68 -2.13; Si -2.45 -1.43 0.00; Ti 0.48 2.03 2.03; Ti 0.48 2.03 -2.03; Ti 2.01 -0.61 2.03; Ti 2.01 -0.61 -2.03; C 0.43 0.24 3.10; C 0.43 0.24 -3.10"}, "path": {"about": "Energies here are r²SCAN's with the quicker settings, over form A, which is the lowest with the final ones. These hops can be repeated without end, and each round advances the guest by 2.66 Å along [1 -1 0] on average.", "forms": {"A": {"energy, eV": 0.0, "form": "The guest is on a site of Si, 0.01 Å from its centre. Empty site: Si (5.3 Å from the guest)."}, "B": {"energy, eV": 0.11, "form": "The guest is on a site of Si, 0.01 Å from its centre. Empty site: Si (5.3 Å from the guest)."}, "C": {"energy, eV": 0.28, "form": "The guest is on a site of Si, 0.06 Å from its centre. Empty site: Si (3.1 Å from the guest)."}}, "hops": [{"from": "B", "to": "C", "in which": "an atom of Si moves 2.97 Å", "top, eV": 0.8}, {"from": "C", "to": "C", "in which": "the guest moves 3.18 Å", "top, eV": 0.89}, {"from": "C", "to": "C", "in which": "an atom of Si moves 2.8 Å", "top, eV": 0.56}, {"from": "C", "to": "B", "in which": "an atom of Si moves 2.97 Å", "top, eV": 0.8}]}, "run_times": ["r²SCAN relaxation of the perfect supercell, in our DFT code (192 atoms): 189 s on 16 vCPUs (AMD EPYC).", "r²SCAN single points at the full cutoff, on the fine mesh with a search for lower electronic states, and on the coarse mesh, in our DFT code, 2 runs (191 to 192 atoms): 1,131 to 1,144 s each on 32 vCPUs (AMD EPYC, Intel Xeon).", "single points in PBEsol, RPBE, optB86b-vdW, in our DFT code, 2 runs (191 to 192 atoms): 349 to 435 s each on 8 vCPUs (AMD EPYC, Intel Xeon).", "relaxations of a reference crystal or molecule in each functional, in our DFT code, 10 runs (2 to 12 atoms): 4 to 38 s each on 8 vCPUs (AMD EPYC).", "a search for forms and paths with the learned potential PET-OMat-S 1.0, which only proposes structures (191 atoms): 787 s on 8 vCPUs (Intel Xeon).", "a stretch of the search for the lowest path, which is many r²SCAN relaxations and elastic bands, in our DFT code (191 atoms): 152 s on one H100.", "r²SCAN single points at the full cutoff, on the fine mesh with a search for lower electronic states, and on the coarse mesh, in our DFT code, 4 runs (191 to 192 atoms): 51 to 198 s each on one H100.", "single points in PBEsol, RPBE, optB86b-vdW, in our DFT code, 2 runs (191 to 192 atoms): 15 to 51 s each on one H100.", "a search for single sites' forms with the learned potential PET-OMat-S 1.0, which only proposes structures, 2 runs (191 to 192 atoms): 94 to 1,335 s each on 4 vCPUs (AMD EPYC).", "r²SCAN relaxations of one site, in our DFT code, 2 runs (191 to 192 atoms): 210 to 303 s each on 8 vCPUs (AMD EPYC, AMD EPYC 9755)."]}